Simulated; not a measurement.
{"formula": "Cu2WS4", "space_group": "I-42m", "property": "second-order optical susceptibility", "method": {"name": "r²SCAN perturbation theory to third order, for the electrons at low frequency with the ions held, on the structure from r²SCAN+rVV10", "program": "The DFT code, with our own scripts for the figures over directions", "known_error": "In our tests on 17 crystals with gaps over 1.5 eV in r²SCAN, a main entry was typically 15% from the one measured with infrared light and at worst 3 times it, in NaNO₂, and small entries were far rougher."}, "notes": ["The response has local fields but no excitons, and keeps r²SCAN's own gap, which is about 1.8 eV on its k-mesh, though a mesh can miss the band edges.", "d is half of χ⁽²⁾, in Voigt's notation with x, y and z along a, b and c. Symmetry, and Kleinman's at low frequency, gives the entries that aren't listed, and all change sign in the inverted crystal.", "A powder's d is Kurtz and Perry's root mean square over orientations, which ignores phase matching. The largest d is a size, without its sign.", "Copper's filled 3d levels lie too high in r²SCAN, which often makes the gap far too narrow, so the electrons' response may be several times too large.", "The values leave out spin–orbit coupling.", "The remaining notes are on the crystal's structure and ground state.", "r²SCAN+rVV10 puts Cu's and Ag's filled d levels too high, so such a compound's gap is typically 0.6 to 1.1 eV too narrow, and can close."], "values": {"powder_d_pm_per_V": 22.2, "largest_d_with_pump_and_harmonic_polarised_alike_pm_per_V": 30.3, "light_polarised_for_that_d": "at θ = 55° from z and φ = 45° from x", "d_pm_per_V": {"d14": 26.3}, "refractive_indices_for_light_polarised": {"across c": 2.652, "along c": 2.204}, "miller_ratio_pm_per_V": 0.149}, "structure": {"cell": {"a": 5.393, "c": 10.119}, "sites": [["Cu", "4c", 0, 0.5, 0], ["W", "2a", 0, 0, 0], ["S", "8i", 0.239, 0.239, 0.1274]], "relaxed_in": "r²SCAN+rVV10", "starting_structure": "a measured one from the Crystallography Open Database"}, "ground_state": {"method": "r²SCAN+rVV10", "program": "dft", "energy_above_hull_meV_per_atom": 39, "magnetic_order": "none"}, "notes_on_the_results": {"notes": ["Miller's ratio is the powder's d over the cube of the mean linear susceptibility. The run bounds its own numerical error at 0.01 pm/V in an entry of d."]}, "run_times": {"this_property": ["r²SCAN DFPT Raman tensors and χ⁽²⁾ with their ground state (7 atoms, 5×5×5 k-mesh, further k-points of its own for the field's response): 48 s on 16 vCPUs (AMD EPYC)."]}}